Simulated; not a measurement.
{"formula": "MgAuIn", "space_group": "F-43m", "property": "plasma frequency and Fermi velocity", "method": {"name": "r²SCAN", "program": "The DFT code and BoltzTraP2 26.3.1", "known_error": "In our tests on 28 metals, its plasma frequencies missed the measured ones by 13% in the median and were mostly too high, most of all in the magnets Fe and FeSn, at 1.7 and 2.6 times the measured."}, "notes": ["BoltzTraP2 interpolated the bands from 120 irreducible k-points. The sums over the Fermi surface are at 300 K, without spin–orbit coupling. The plasma frequency is Drude's, unscreened. All electrons are taken to have one mean free path λ, which isn't calculated. Correlations that make electrons heavier are left out."], "values": {"plasma_frequency_eV": 7.66, "rms_fermi_velocity_1e5_m_per_s": 11.5, "resistivity_times_mean_free_path_1e-16_ohm_m2": 9.97}, "structure": {"cell": {"a": 6.452}, "sites": [["Mg", "4a", 0, 0, 0], ["Au", "4c", 0.25, 0.25, 0.25], ["In", "4b", 0.5, 0.5, 0.5]], "relaxed_in": "r²SCAN", "starting_structure": "a calculated one, made by putting other elements into a structure from the Materials Project or the Crystallography Open Database and relaxing it with the learned potential PET-OMat"}, "ground_state": {"method": "r²SCAN", "program": "dft", "energy_above_hull_meV_per_atom": 0, "magnetic_order": "none"}, "notes_on_the_results": {"notes": ["On their own k-mesh, these sums have 0.38 states per eV and atom at the Fermi level."]}, "run_times": {"this_property": ["r²SCAN single point with band energies, 3 runs (3 atoms, 9×9×9 k-mesh): from 7 s (bands at 47 k-points) to 10 s (bands at 320 k-points) on 4 vCPUs (AMD EPYC), summing to 24 s.", "BoltzTraP2, band interpolation and Boltzmann transport, 2 runs (3 atoms, 3 bands): 7 s (47 irreducible k-points) and 8 s (120 irreducible k-points) on 4 vCPUs (AMD EPYC).", "Together these used 2.6 vCPU-minutes."]}}